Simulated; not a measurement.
{"formula": "Zr5Al", "space_group": "Cmmm", "property": "electric field gradients and quadrupole couplings", "method": {"name": "r²SCAN", "program": "dft", "known_error": "In our tests on 74 crystals, 83 quadrupole couplings of various elements lay typically 10% from the measured ones, and within 25% four times in five, though small ones can be far off."}, "notes": ["The gradients are for atoms at rest. Vzz is the tensor's principal value of largest size. A coupling is the size of eQVzz/h, for the isotope's tabulated quadrupole moment Q (Stone, IAEA, INDC(NDS)-0833, 2021). A site's number counts its element's sites in the structure's order."], "caution": "Some of these results are doubtful; see the notes after them.", "structure": {"cell": {"a": 4.429, "b": 13.423, "c": 4.409}, "sites": [["Zr", "2a", 0, 0, 0], ["Zr", "4i", 0, 0.3374, 0], ["Zr", "4j", 0, 0.1615, 0.5], ["Al", "2c", 0.5, 0, 0.5]], "relaxed_in": "r²SCAN", "starting_structure": "a calculated one from the Alexandria database"}, "values": {"sites": {"Zr1": {"Vzz_1e21_V_per_m2": 3.61, "asymmetry": 0.3, "isotope": "91Zr", "quadrupole_coupling_size_MHz": 15.4, "highest_NQR_line_MHz": 4.53}, "Zr2": {"Vzz_1e21_V_per_m2": 1.08, "asymmetry": 0.96, "isotope": "91Zr", "quadrupole_coupling_size_MHz": 4.59, "highest_NQR_line_MHz": 1.22}, "Zr3": {"Vzz_1e21_V_per_m2": 2.45, "asymmetry": 0.4, "isotope": "91Zr", "quadrupole_coupling_size_MHz": 10.4, "highest_NQR_line_MHz": 3.03}, "Al": {"Vzz_1e21_V_per_m2": 0.72, "asymmetry": 0.2, "Vzz_axis": "along b", "isotope": "27Al", "quadrupole_coupling_size_MHz": 2.54, "highest_NQR_line_MHz": 0.755}}}, "ground_state": {"method": "r²SCAN", "program": "dft", "energy_above_hull_meV_per_atom": 37, "magnetic_order": "none"}, "notes_on_the_results": {"notes": ["By Löwdin's projections, Al's p orbital along the axis of Vzz holds 0.85 electrons, and the two across it 0.90 each on average. These counts move charge from anions to cations, so they compare only between sites with like neighbours, and to about 0.03 electron. In our tests an imbalance of under 0.2 electron followed the gradient poorly.", "At Zr1, Zr2 and Zr3, a coarser mesh of k-points may change the gradient by up to a quarter, or by 0.04 × 10²¹ V/m² where it is small.", "Where the asymmetry is near 1, Vzz's sign and axis say little."]}, "run_times": {"this_property": ["r²SCAN single point with electric field gradients, 2 runs (6 atoms): 8 s (1,536 k-points) and 13 s (3,200 k-points) on 16 vCPUs (AMD EPYC).", "r²SCAN single point (6 atoms, 672 k-points): 19 s on 4 vCPUs (AMD EPYC).", "Together these used 6.9 vCPU-minutes."]}}